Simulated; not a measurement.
{"formula": "SeO2", "space_group": "Pmc2_1", "property": "Raman spectrum", "method": {"name": "harmonic modes at Γ, from force constants by displacements in r²SCAN+rVV10, and Born charges and Raman tensors by perturbation theory in r²SCAN, with Placzek's formula for a powder's areas at 532 nm and 300 K, off resonance", "program": "The DFT code, with our own scripts for the modes, their symmetries and their areas", "known_error": "In our tests on 40 insulators, half of 110 measured Raman lines were met within 1.4%, and nine in ten within 7%; the line of largest area was the one that is measured strongest in 8 of 10 crystals (whose spectra we took from memory), and no efficiency was set against a measured one."}, "notes": ["Strongest means of largest area. Widths aren't calculated, and a narrow line may stand taller.", "Only a few kinds of bond are examined in naming a mode's motion, so it may also stretch others.", "Stability away from Γ wasn't calculated.", "The remaining notes are on the crystal's structure and ground state.", "A crystal with this formula and space group has been made, but this one began from another, predicted structure, and needn't have the same arrangement of atoms.", "The gap in r²SCAN+rVV10 is typically 20 to 30% too narrow, by our tests."], "caution": "Some of these results are doubtful; see the notes after them.", "structure": {"cell": {"a": 5.081, "b": 4.496, "c": 14.603}, "sites": [["Se", "2a", 0, -0.0423, 0], ["Se", "2a", 0, 0.5254, 0.2521], ["Se", "2b", 0.5, 0.0875, 0.8103], ["Se", "2b", 0.5, 0.335, 0.0629], ["O", "2a", 0, 0.1737, 0.2781], ["O", "2a", 0, 0.3976, 0.52], ["O", "2b", 0.5, -0.0574, 0.9124], ["O", "2b", 0.5, 0.5252, 0.6658], ["O", "4c", 0.249, 0.0593, 0.0831], ["O", "4c", 0.2502, 0.6367, 0.3327]], "relaxed_in": "r²SCAN+rVV10", "starting_structure": "a calculated one from the Alexandria database"}, "values": {"lines_allowed_by_symmetry": 69, "strongest_line_cm-1": 891, "strongest_line_percent_of_area": 21, "strongest_line_efficiency_1e-9_per_cm_per_sr": 570, "total_efficiency_1e-9_per_cm_per_sr": 2700, "lines": [{"frequency_cm-1": 32, "symmetry": "A2", "area_percent_of_strongest": null, "kinetic_energy_and_motion": "Se 74%, O 26%"}, {"frequency_cm-1": 33, "symmetry": "A1", "area_percent_of_strongest": null, "kinetic_energy_and_motion": "Se 73%, O 27%"}, {"frequency_cm-1": 36, "symmetry": "A2", "area_percent_of_strongest": null, "kinetic_energy_and_motion": "Se 73%, O 27%"}, {"frequency_cm-1": 37, "symmetry": "A1", "area_percent_of_strongest": null, "kinetic_energy_and_motion": "Se 70%, O 30%"}, {"frequency_cm-1": 45, "symmetry": "B1", "area_percent_of_strongest": null, "kinetic_energy_and_motion": "Se 74%, O 26%"}, {"frequency_cm-1": 52, "symmetry": "B2", "area_percent_of_strongest": 2, "kinetic_energy_and_motion": "Se 72%, O 28%"}, {"frequency_cm-1": 68, "symmetry": "B2", "area_percent_of_strongest": 1, "kinetic_energy_and_motion": "Se 68%, O 32%"}, {"frequency_cm-1": 79, "symmetry": "B2", "area_percent_of_strongest": 2, "kinetic_energy_and_motion": "Se 69%, O 31%"}, {"frequency_cm-1": 107, "symmetry": "A1", "area_percent_of_strongest": "<1", "kinetic_energy_and_motion": "Se 60%, O 40%"}, {"frequency_cm-1": 118, "symmetry": "B1", "area_percent_of_strongest": 1, "kinetic_energy_and_motion": "O 96%"}, {"frequency_cm-1": 122, "symmetry": "A2", "area_percent_of_strongest": "<1", "kinetic_energy_and_motion": "O 97%"}, {"frequency_cm-1": 122, "symmetry": "B2", "area_percent_of_strongest": 2, "kinetic_energy_and_motion": "Se 58%, O 42%"}, {"frequency_cm-1": 125, "symmetry": "A1", "area_percent_of_strongest": 10, "kinetic_energy_and_motion": "Se 61%, O 39%"}, {"frequency_cm-1": 138, "symmetry": "B2", "area_percent_of_strongest": 1, "kinetic_energy_and_motion": "Se 59%, O 41%"}, {"frequency_cm-1": 145, "symmetry": "A2", "area_percent_of_strongest": 5, "kinetic_energy_and_motion": "O 98%"}, {"frequency_cm-1": 145, "symmetry": "A1", "area_percent_of_strongest": 3, "kinetic_energy_and_motion": "Se 69%, O 31%"}, {"frequency_cm-1": 150, "symmetry": "B1", "area_percent_of_strongest": 8, "kinetic_energy_and_motion": "O 98%"}, {"frequency_cm-1": 152, "symmetry": "A1", "area_percent_of_strongest": 1, "kinetic_energy_and_motion": "O 51%, Se 49%"}, {"frequency_cm-1": 170, "symmetry": "B2", "area_percent_of_strongest": "<1", "kinetic_energy_and_motion": "Se 56%, O 44%"}, {"frequency_cm-1": 176, "symmetry": "B2", "area_percent_of_strongest": 4, "kinetic_energy_and_motion": "Se 60%, O 40%"}, {"frequency_cm-1": 176, "symmetry": "A1", "area_percent_of_strongest": 23, "kinetic_energy_and_motion": "Se 57%, O 43%"}, {"frequency_cm-1": 187, "symmetry": "B1", "area_percent_of_strongest": 2, "kinetic_energy_and_motion": "Se 76%, O 24%"}, {"frequency_cm-1": 188, "symmetry": "A2", "area_percent_of_strongest": 26, "kinetic_energy_and_motion": "Se 76%, O 24%"}, {"frequency_cm-1": 192, "symmetry": "A2", "area_percent_of_strongest": 13, "kinetic_energy_and_motion": "Se 75%, O 25%"}, {"frequency_cm-1": 193, "symmetry": "B1", "area_percent_of_strongest": 12, "kinetic_energy_and_motion": "Se 76%, O 24%"}, {"frequency_cm-1": 244, "symmetry": "A2", "area_percent_of_strongest": 2, "kinetic_energy_and_motion": "O 97%"}, {"frequency_cm-1": 245, "symmetry": "B1", "area_percent_of_strongest": 10, "kinetic_energy_and_motion": "O 97%"}, {"frequency_cm-1": 257, "symmetry": "A2", "area_percent_of_strongest": 49, "kinetic_energy_and_motion": "O 92%"}, {"frequency_cm-1": 260, "symmetry": "B1", "area_percent_of_strongest": 3, "kinetic_energy_and_motion": "O 91%"}, {"frequency_cm-1": 263, "symmetry": "B1", "area_percent_of_strongest": 10, "kinetic_energy_and_motion": "O 84%, Se 16%"}, {"frequency_cm-1": 267, "symmetry": "A1", "area_percent_of_strongest": 2, "kinetic_energy_and_motion": "O 62%, Se 38%"}, {"frequency_cm-1": 267, "symmetry": "B2", "area_percent_of_strongest": 4, "kinetic_energy_and_motion": "O 64%, Se 36%"}, {"frequency_cm-1": 270, "symmetry": "A1", "area_percent_of_strongest": 9, "kinetic_energy_and_motion": "O 65%, Se 35%"}, {"frequency_cm-1": 273, "symmetry": "B2", "area_percent_of_strongest": 5, "kinetic_energy_and_motion": "O 68%, Se 32%"}, {"frequency_cm-1": 275, "symmetry": "A1", "area_percent_of_strongest": 7, "kinetic_energy_and_motion": "O 67%, Se 33%"}, {"frequency_cm-1": 277, "symmetry": "A2", "area_percent_of_strongest": 2, "kinetic_energy_and_motion": "O 80%, Se 20%"}, {"frequency_cm-1": 279, "symmetry": "A2", "area_percent_of_strongest": "<1", "kinetic_energy_and_motion": "O 87%"}, {"frequency_cm-1": 289, "symmetry": "B1", "area_percent_of_strongest": "<1", "kinetic_energy_and_motion": "O 84%, Se 16%"}, {"frequency_cm-1": 302, "symmetry": "B2", "area_percent_of_strongest": "<1", "kinetic_energy_and_motion": "O 64%, Se 36%"}, {"frequency_cm-1": 303, "symmetry": "B2", "area_percent_of_strongest": 2, "kinetic_energy_and_motion": "O 69%, Se 31%"}, {"frequency_cm-1": 308, "symmetry": "A1", "area_percent_of_strongest": "<1", "kinetic_energy_and_motion": "O 70%, Se 30%"}, {"frequency_cm-1": 344, "symmetry": "B2", "area_percent_of_strongest": "<1", "kinetic_energy_and_motion": "O 86%"}, {"frequency_cm-1": 345, "symmetry": "A1", "area_percent_of_strongest": 2, "kinetic_energy_and_motion": "O 85%, Se 15%"}, {"frequency_cm-1": 353, "symmetry": "A1", "area_percent_of_strongest": 1, "kinetic_energy_and_motion": "O 84%, Se 16%"}, {"frequency_cm-1": 355, "symmetry": "B2", "area_percent_of_strongest": "<1", "kinetic_energy_and_motion": "O 86%"}, {"frequency_cm-1": 493, "symmetry": "B1", "area_percent_of_strongest": "<1", "kinetic_energy_and_motion": "O 95%; stretches Se–O"}, {"frequency_cm-1": 494, "symmetry": "A2", "area_percent_of_strongest": "<1", "kinetic_energy_and_motion": "O 96%; stretches Se–O"}, {"frequency_cm-1": 509, "symmetry": "B1", "area_percent_of_strongest": 2, "kinetic_energy_and_motion": "O 96%; stretches Se–O"}, {"frequency_cm-1": 510, "symmetry": "A2", "area_percent_of_strongest": "<1", "kinetic_energy_and_motion": "O 96%; stretches Se–O"}, {"frequency_cm-1": 512, "symmetry": "B1", "area_percent_of_strongest": "<1", "kinetic_energy_and_motion": "O 78%, Se 22%; stretches Se–O"}, {"frequency_cm-1": 515, "symmetry": "A2", "area_percent_of_strongest": 2, "kinetic_energy_and_motion": "O 77%, Se 23%"}, {"frequency_cm-1": 517, "symmetry": "A2", "area_percent_of_strongest": 4, "kinetic_energy_and_motion": "O 77%, Se 23%; stretches Se–O"}, {"frequency_cm-1": 521, "symmetry": "B1", "area_percent_of_strongest": 2, "kinetic_energy_and_motion": "O 77%, Se 23%"}, {"frequency_cm-1": 575, "symmetry": "A1", "area_percent_of_strongest": 65, "kinetic_energy_and_motion": "O 75%, Se 25%"}, {"frequency_cm-1": 591, "symmetry": "B2", "area_percent_of_strongest": 8, "kinetic_energy_and_motion": "O 76%, Se 24%; stretches Se–O"}, {"frequency_cm-1": 592, "symmetry": "A1", "area_percent_of_strongest": 2, "kinetic_energy_and_motion": "O 76%, Se 24%; stretches Se–O"}, {"frequency_cm-1": 594, "symmetry": "B2", "area_percent_of_strongest": 6, "kinetic_energy_and_motion": "O 76%, Se 24%; stretches Se–O"}, {"frequency_cm-1": 694, "symmetry": "A1", "area_percent_of_strongest": 9, "kinetic_energy_and_motion": "O 93%; stretches Se–O"}, {"frequency_cm-1": 706, "symmetry": "A1", "area_percent_of_strongest": 1, "kinetic_energy_and_motion": "O 91%; stretches Se–O"}, {"frequency_cm-1": 714, "symmetry": "B2", "area_percent_of_strongest": 1, "kinetic_energy_and_motion": "O 92%; stretches Se–O"}, {"frequency_cm-1": 717, "symmetry": "B2", "area_percent_of_strongest": "<1", "kinetic_energy_and_motion": "O 91%; stretches Se–O"}, {"frequency_cm-1": 891, "symmetry": "A1", "area_percent_of_strongest": 100, "kinetic_energy_and_motion": "O 85%; stretches Se–O"}, {"frequency_cm-1": 913, "symmetry": "B2", "area_percent_of_strongest": 6, "kinetic_energy_and_motion": "O 85%; stretches Se–O"}, {"frequency_cm-1": 916, "symmetry": "B2", "area_percent_of_strongest": 5, "kinetic_energy_and_motion": "O 85%, Se 15%; stretches Se–O"}, {"frequency_cm-1": 919, "symmetry": "A1", "area_percent_of_strongest": 4, "kinetic_energy_and_motion": "O 86%; stretches Se–O"}, {"frequency_cm-1": 921, "symmetry": "A1", "area_percent_of_strongest": 11, "kinetic_energy_and_motion": "O 86%; stretches Se–O"}, {"frequency_cm-1": 932, "symmetry": "B2", "area_percent_of_strongest": "<1", "kinetic_energy_and_motion": "O 85%, Se 15%; stretches Se–O"}, {"frequency_cm-1": 933, "symmetry": "A1", "area_percent_of_strongest": "<1", "kinetic_energy_and_motion": "O 85%, Se 15%; stretches Se–O"}, {"frequency_cm-1": 934, "symmetry": "B2", "area_percent_of_strongest": 4, "kinetic_energy_and_motion": "O 85%; stretches Se–O"}], "optical_modes_by_where_symmetry_allows_them": {"Raman": "14A2", "Raman and infrared": "21A1 + 13B1 + 21B2"}, "mean_electronic_permittivity": 3.98}, "ground_state": {"method": "r²SCAN+rVV10", "program": "dft", "energy_above_hull_meV_per_atom": 0, "magnetic_order": "none"}, "notes_on_the_results": {"notes": ["Its lines under 50 cm⁻¹ aren't counted among the strongest, in the shares or in the efficiencies. They lie close to the laser's own line, and their areas go nearly as the inverse square of an unsure frequency. As calculated, and in percent of the strongest line above 50 cm⁻¹, those areas are under 1 at 32, 6 at 33, 4 at 36, 1 at 37 and under 1 at 45 cm⁻¹.", "The line at 575 cm⁻¹ is 65% as strong as the strongest, so the calculation's error could make them change places.", "In the vibration at 891 cm⁻¹, with the largest move of an atom taken as 0.1 Å, the first-order changes of length include −0.01 to +0.12 Å for Se–O (1.62 to 1.81 Å long, and changing most at 1.63).", "For the three strongest lines above 50 cm⁻¹, the sites with at least 15% of the kinetic energy are: O4 (28%), O3 (27%) and O1 (18%) in the A1 line at 891 cm⁻¹; O6 (43%) and O5 (29%) in the A1 line at 575 cm⁻¹; O1 (43%) and O2 (22%) in the A2 line at 257 cm⁻¹. An element's sites are numbered in the structure's order.", "Polar modes are given at their transverse frequencies, with only the Raman area that is scattered within about 15 cm⁻¹ of those. Their longitudinal and oblique waves scatter at other frequencies, up to 958 cm⁻¹, and are left out of the lines, the total and the shares.", "The remaining notes are on the crystal's structure and ground state.", "The crystal's relaxation moved far from the starting structure."]}, "run_times": {"this_property": ["r²SCAN+rVV10 finite-difference Γ-point phonons with their ground state (24 atoms, 32 k-points): 5.4 min on 16 vCPUs (Intel Xeon).", "r²SCAN DFPT permittivity and Born charges with their ground state (24 atoms, 32 k-points, further k-points of its own for the field's response): 15 s on 16 vCPUs (AMD EPYC).", "r²SCAN DFPT Raman tensors and χ⁽²⁾ with their ground state (24 atoms, 24 k-points, 40-point k-mesh for the density and further k-points of its own for the field's response): 1.9 min on 16 vCPUs (Intel Xeon).", "Together these used 2.0 vCPU-hours."]}}